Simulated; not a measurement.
{"formula": "Ti2TaSb", "space_group": "Ama2", "property": "Mössbauer parameters", "of": {"nucleus": "121Sb"}, "method": {"name": "r²SCAN", "program": "dft", "known_error": "In our tests its isomer shifts missed 16 measured ones by 0.5 mm/s on average, and its quadrupole couplings missed 83 measured ones of various elements, three of them Sb's, by 10% in the median."}, "notes": ["The parameters are for atoms at rest. Velocities are for the γ ray of 37.13 keV. The coupling is eQVzz, for the ground level's tabulated quadrupole moment Q of −543 mb (Stone, IAEA, INDC(NDS)-0833, 2021).", "The hyperfine field rests on the calculated magnetic order, leaves out its orbital and dipolar parts, and isn't given as a value. At Sb in Pd₂MnSb it was 15% too large (Phys. Rev. C 13, OSTI 7362589).", "The isomer shift is against InSb, from the density at the nucleus by a straight line that is fitted to the measured shifts of 16 sites. In our tests that line put InSb itself at +0.47 mm/s, and not at zero. How well it ranks similar crystals hasn't been tested.", "Spin–orbit coupling is left out, which can move the gradients at and beside Ta and Sb. In our tests it moved some heavy elements' by next to nothing, and Bi's in Bi₂Se₃ by over half.", "The gradients are those of the magnetic state, whose order, uneven filling of the orbitals or slight distortion can give a site a gradient or an asymmetry that the structure's symmetry forbids.", "The remaining notes are on the crystal's structure and ground state.", "r²SCAN can give a metal moments that are too large, or that the real one lacks, and can choose the wrong order."], "structure": {"cell": {"a": 5.225, "b": 7.418, "c": 7.408}, "sites": [["Ti", "4a", 0, 0, 0], ["Ti", "4b", 0.25, 0.1296, 0.389], ["Ta", "4b", 0.25, 0.3809, 0.1365], ["Sb", "4b", 0.25, 0.2575, 0.7592]], "relaxed_in": "r²SCAN", "starting_structure": "a calculated one from the Open Quantum Materials Database"}, "values": {"sites": {"Sb": {"isomer_shift_mm_per_s": 3.22, "quadrupole_coupling_mm_per_s": -0.25, "Vzz_1e21_V_per_m2": 0.58, "asymmetry": 0.01, "Vzz_axis": "along its bonds to Ta and Ti", "contact_hyperfine_field_T": null}}}, "ground_state": {"method": "r²SCAN", "program": "dft", "energy_above_hull_meV_per_atom": 83, "magnetic_order": "ferromagnetic"}, "notes_on_the_results": {"notes": ["At Sb the calculation gives a contact hyperfine field of −19.5 T, counted as positive along the crystal's net spin moment.", "By Löwdin's projections, Sb's valence shell holds 1.45 s and 3.78 p electrons, of which the p orbital along the axis of Vzz holds 1.25 electrons, and the two across it 1.27 each on average. These counts move charge from anions to cations, so they compare only between sites with like neighbours, and to about 0.03 electron. In our tests an imbalance of under 0.2 electron followed the gradient poorly. In a few test crystals an s electron was worth about −19 mm/s of shift, and a p electron +1."]}, "run_times": {"this_property": ["r²SCAN single point with electric field gradients, 2 runs (8 atoms, spin-polarised): 96 s (1,296 k-points) and 6.4 min (2,662 k-points) on 16 vCPUs.", "r²SCAN single point, 2 runs (8 atoms, 600 k-points, spin-polarised): 56 to 86 s each on 16 vCPUs (AMD EPYC).", "Together these used 2.8 vCPU-hours."]}}